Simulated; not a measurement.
{"formula": "LaSb3O9", "space_group": "Cmcm", "property": "point defect", "of": {"defect": "N on O's site", "site": ["O", "8f", 0, 0.1638, 0.6151]}, "method": {"name": "HSE06 supercell at one k-point, with the atoms held where r²SCAN left them after a search in PBEsol, and corrected for its size, with a higher spin's energy counted from its closed shell's by a second code", "program": "VASP 6.6.1, with our DFT code for the band gap and the permittivities, our DFT code for the energy of a higher spin against its closed shell, and pydefect 0.10.1 for the correction", "known_error": "Only two deep acceptors' levels were checked, which were 0.06 and 0.13 eV deeper than measured. None of those checks against measurement had a state whose energy was counted from its closed shell's by a second code, as one is here."}, "notes": ["Charges from +1 to −1 were calculated, in a supercell of 104 atoms whose images lie 11.0 Å apart. There, at one mean-value k-point, away from Γ, VASP relaxed eleven defect structures with PBEsol, and then, with r²SCAN, the best at each charge that the defect held. A relaxation stops, often at its first step in the second functional, once it is predicted to gain under 4 meV more in the first or 8 meV in the second, and that gain is counted. One that runs out of steps may have up to 50 meV left. The size correction (after Kumagai and Oba) uses a static permittivity of 12.7 to 19.9 by axis. Of three sites it is on the one that is lowest at a charge of −1, by 0.05 and 0.26 eV in PBEsol. Its other charges were started only there, and on another site its levels may differ. Of the five sites that O has, only three were calculated.", "VASP then ran HSE06 on three of the defect's structures and on the perfect cell, with the atoms held. Those are the states that were stable in r²SCAN or might become so, and the hybrid hasn't tested any other charge. The valence-band top is the perfect cell's highest level, moved by r²SCAN's step from its k-point to the true top, and the gap of 3.5 eV is HSE06's by our DFT code. These values leave out spin–orbit coupling, which hardly changes the ground state's gap.", "The remaining notes are on the crystal's structure and ground state.", "The gap in r²SCAN is typically 20 to 30% too narrow, by our tests."], "caution": "Some of these results are doubtful; see the notes after them.", "values": {"host_band_gap_eV": 3.51, "stable_charges": null, "transition_levels": [{"charges": "+1/0", "above_valence_band_eV": null, "below_conduction_band_eV": null}, {"charges": "0/-1", "above_valence_band_eV": 2.4, "below_conduction_band_eV": 1.11}]}, "structure": {"cell": {"a": 6.556, "b": 8.894, "c": 11.816}, "sites": [["La", "4c", 0, 0.2552, 0.25], ["Sb", "4a", 0, 0, 0], ["Sb", "8f", 0, 0.3783, 0.5917], ["O", "4c", 0, 0.5607, 0.25], ["O", "8f", 0, 0.1638, 0.6151], ["O", "8f", 0, 0.3961, 0.074], ["O", "16h", 0.196, 0.112, 0.0984]], "relaxed_in": "r²SCAN", "starting_structure": "a measured one from the Crystallography Open Database"}, "ground_state": {"method": "r²SCAN", "program": "our DFT code", "energy_above_hull_meV_per_atom": 0, "magnetic_order": "none"}, "notes_on_the_results": {"notes": ["The level (0/−1) lies 2.40 eV above the valence-band top and 1.11 eV below the conduction-band bottom.", "At a charge of −1, it has 2 Sb at 1.95 to 1.99 Å, where O had 2 Sb at 1.93 to 1.99 Å. At a charge of 0, with one unpaired electron and 85% of the atoms' spin on one N, it has 2 Sb at 2.03 to 2.09 Å, where O had 2 Sb at 1.93 to 1.99 Å, and lies 0.3 Å off the site. At a charge of +1, with two unpaired electrons and 80% of the atoms' spin on one N, it has 2 Sb at 2.08 to 2.13 Å, where O had 2 Sb at 1.93 to 1.99 Å.", "Where a closed shell's last filled and first empty orbitals lay close in energy and were at least partly localised, our DFT code relaxed it in r²SCAN both without spin and as a triplet. For the charge of +1, where they lay 0.07 eV apart, the triplet was then relaxed in VASP too, and there it lies 0.93 eV lower than the closed shell, and so takes its place. Our DFT code then ran HSE06 on both spins, each held at its own structure in r²SCAN. The higher spin's energy is VASP's for the closed shell plus our DFT code's difference, and its atoms' spins are our DFT code's, by Hirshfeld's partition. In HSE06 the triplet at +1 is 1.55 eV lower than the closed shell, and takes its place. No state with opposed spins and no net moment was sought.", "Each charge's spin was chosen at a k-point that splits degenerate levels, and in PBEsol unless another came close there or a triplet was run as above, so a higher one may be the true one. Only the nearest neighbours are listed, so longer bonds may be left out.", "HSE06 often makes so wide a gap too narrow, by a few tenths of an eV or, in the widest, by over 2 eV, so levels may lie further from one edge or both than is given, and one just inside the true gap may be missed.", "With two or more holes, this defect may have a lower structure than the search found, since the atoms around it can then bond or move in more ways than were tried. So the values that this is likeliest to change aren't given, and the others are for the structures that were found.", "The remaining notes are on the crystal's structure and ground state.", "The crystal's relaxation began in space group P2_1/m with 26 atoms in the primitive cell, and ended within 0.03 Å of the higher symmetry of space group Cmcm."]}, "run_times": {"this_property": ["Our DFT code, r²SCAN single point (26 atoms, 24 k-points): 29 s on 4 vCPUs (Intel Xeon).", "Our DFT code, r²SCAN single point (26 atoms, 120 k-points): 14 s on 16 vCPUs (AMD EPYC).", "Our DFT code, HSE06 single point (26 atoms, 24 k-points): 1.8 min on 16 vCPUs (AMD EPYC).", "Our DFT code, r²SCAN single point with band energies (26 atoms, 72 k-points, bands at 4 k-points): 9 s on 16 vCPUs (AMD EPYC).", "Our DFT code, r²SCAN DFPT Γ-point phonons, permittivity and Born charges with their ground state (26 atoms, 48 k-points, further k-points of its own for the field's response): 2.1 min on 16 vCPUs (AMD EPYC).", "pydefect, finite-size charge corrections, 15 runs: 2 to 5 s each on 4 vCPUs, summing to 38 s.", "Our DFT code, r²SCAN relaxation of a supercell's atoms, to compare its spins, 2 runs (104 atoms, 1 k-point): 2.6 min (3 steps) and 10 min (spin-polarised, 6 steps) on 4 vCPUs (Intel Xeon).", "Our DFT code, HSE06 single point of a supercell, to compare its spins, 2 runs (104 atoms, 1 k-point): 7.1 min and 7.6 min (spin-polarised) on 4 vCPUs (Intel Xeon).", "Its runs, timed or not, include those on the perfect crystal, and the semilocal search for the defect's structures."]}}